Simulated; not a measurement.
{"formula": "Ta3B4", "space_group": "Immm", "property": "lattice thermal conductivity", "of": {"temperature_K": 600}, "method": {"name": "the phonons' Boltzmann equation with three-phonon, four-phonon and isotope scattering but none by electrons, and wave-like tunnelling between branches, on forces from r²SCAN", "program": "The DFT code, phono3py 4.13 and FourPhonon 1.3, with our own scripts for the force constants", "known_error": "In our test on six metals, against the lattice's part in published calculations that have the electrons' scattering, three came within 15% and three were about 2 to 4 times too high, and four carbides and nitrides that we checked for their high values were 4 to 9 times too high."}, "notes": ["The conductivity is a mean over directions, for the perfect lattice as it is at 0 K, whether or not that survives to this temperature.", "The force constants were fitted to the forces in 148 randomly displaced supercells, without the long-range forces of Born charges, which need a gap.", "In r²SCAN the crystal has no gap, or one of under 0.1 eV. Heat that electrons carry, which is most of a good metal's, is left out, and so is their scattering of phonons. In our test, InAs, InSb and black phosphorus, whose calculated gaps are under 0.1 eV, came within 13% of their measured conductivities. Cu, TiC and θ-TaN came within 15% of the lattice's part in published calculations that have that scattering, but W was 4 times as high. Al was about 2 to 3.5 times as high as published even without it.", "The strongest bonds set the cubic forces' share, which says little of a loosely held atom.", "The carriers' medians are weighted by the heat that each mode carries, and that of the free path needn't be the product of the other two. These medians follow whichever modes still carry the heat, so more scattering can raise them.", "Branches are counted from the lowest at each wavevector.", "The phonons' mesh has 1,530 wavevectors, and a listed mode's share of the heat is that of all its equivalent wavevectors together. The modes nearest Γ also stand for the longer waves that the mesh misses, so their shares, and those of the lowest frequencies, depend on the mesh.", "Tunnelling between branches is in the conductivity, and is left out of the shares of the heat and of the medians. Tunnelling isn't calculated again for any figure in grains, with one isotope or without four-phonon scattering.", "The grains' walls are taken to scatter every phonon.", "The heat capacity and the diffusivity too are the vibrations' alone.", "The supercells' electrons are smeared by 0.2 eV, which weakens any anomaly that comes from the Fermi surface.", "Wavevectors q are in the reciprocal axes of the conventional cell.", "The values leave out spin–orbit coupling."], "structure": {"cell": {"a": 3.134, "b": 3.288, "c": 13.997}, "sites": [["Ta", "2a", 0, 0, 0], ["Ta", "4j", 0.5, 0, 0.1851], ["B", "4i", 0, 0, 0.4359], ["B", "4j", 0.5, 0, 0.3663]], "relaxed_in": "r²SCAN", "starting_structure": "a measured one from the Crystallography Open Database"}, "values": {"conductivity_W_per_m_K": 20, "conductivity_by_axis_W_per_m_K": {"a": 24, "b": 20, "c": 16}, "isotopically_pure_conductivity_W_per_m_K": 20, "conductivity_in_100_nm_grains_W_per_m_K": 13, "lattice_thermal_diffusivity_mm2_per_s": 5.5, "isochoric_heat_capacity_MJ_per_m3_K": 3.63, "heat_carriers": {"median_free_path_nm": 50, "median_speed_km_per_s": 3.1, "median_lifetime_ps": 17, "percent_of_heat_capacity_that_carries_half_the_heat": 2.2}, "frequency_below_which_heat_is_carried_cm-1": {"50%": 114, "90%": 180}, "percent_of_heat_by_frequency_cm-1": {"0 to 60": 15, "60 to 80": 12, "80 to 100": 13, "100 to 120": 13, "120 to 140": 14, "140 to 160": 13, "160 to 180": 10, "180 to 200": 5, "over 200": 5}, "percent_of_heat_by_branch": {"1": 26, "2": 17, "3": 28, "4": 5, "5": 8, "6": 3, "7 to 21": 12}, "modes_that_carry_the_most_heat": [{"branch": 3, "at": "q = (0, 1/15, 0)", "equivalent_wavevectors": 2, "frequency_cm-1": 42, "speed_km_per_s": 6.0, "lifetime_ps": 75, "percent_of_heat": 1.9}, {"branch": 3, "at": "q = (1/17, 0, 0)", "equivalent_wavevectors": 2, "frequency_cm-1": 41, "speed_km_per_s": 6.4, "lifetime_ps": 72, "percent_of_heat": 1.8}, {"branch": 3, "at": "q = (0, 0, 1/3)", "equivalent_wavevectors": 2, "frequency_cm-1": 52, "speed_km_per_s": 6.3, "lifetime_ps": 44, "percent_of_heat": 1.5}, {"branch": 3, "at": "q = (0, 2/15, 0)", "equivalent_wavevectors": 2, "frequency_cm-1": 81, "speed_km_per_s": 5.3, "lifetime_ps": 88, "percent_of_heat": 1.3}, {"branch": 3, "at": "q = (1/17, 0, 1/3)", "equivalent_wavevectors": 4, "frequency_cm-1": 65, "speed_km_per_s": 6.2, "lifetime_ps": 25, "percent_of_heat": 1.2}, {"branch": 3, "at": "q = (1/17, 1/15, 1/3)", "equivalent_wavevectors": 8, "frequency_cm-1": 80, "speed_km_per_s": 6.0, "lifetime_ps": 15, "percent_of_heat": 1.2}, {"branch": 3, "at": "q = (0, 1/15, 1/3)", "equivalent_wavevectors": 4, "frequency_cm-1": 69, "speed_km_per_s": 6.2, "lifetime_ps": 23, "percent_of_heat": 1.2}, {"branch": 3, "at": "q = (1/17, 1/15, 0)", "equivalent_wavevectors": 4, "frequency_cm-1": 62, "speed_km_per_s": 6.3, "lifetime_ps": 21, "percent_of_heat": 1.0}], "heat_capacity_weighted_anharmonic_linewidth_percent_of_frequency": 1.4, "cubic_forces_at_classical_thermal_displacements_percent_of_harmonic": 15, "four_phonon_percent_of_heat_carrying_phonons_scattering": 5, "tunnelling_percent_of_conductivity": 1}, "ground_state": {"method": "r²SCAN", "program": "dft", "energy_above_hull_meV_per_atom": 0, "magnetic_order": "none"}, "notes_on_the_results": {"notes": ["The conductivity would be 6% higher without four-phonon scattering, and 5% lower in the relaxation-time approximation.", "Our own correction for the longest sound waves, which phono3py's mesh samples poorly, gives 7% of the conductivity.", "A separate calculation of its harmonic spectrum, by frozen waves, found no imaginary mode at its own wavevectors."]}, "run_times": {"this_property": ["Drawing of randomly displaced supercells: 1 s on 4 vCPUs (AMD EPYC).", "r²SCAN single point, 152 runs: from 4 s (21 atoms, 72 k-points) to 58 s (35 atoms, 5×5×5 k-mesh) on 16 vCPUs, summing to 31 min.", "phono3py and FourPhonon, phonon Boltzmann transport with three-phonon scattering and randomly sampled four-phonon processes, after a fit of force constants to given forces (7 atoms, 1,530 three-phonon q-points): 3.4 min on 16 vCPUs (Intel Xeon).", "Together these used 9.2 vCPU-hours."]}}